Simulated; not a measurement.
{"formula": "CoIn2SnO6", "space_group": "R3", "property": "magnetic ordering temperature, exchange couplings and magnons", "method": {"name": "r²SCAN+U (U = 2.3 eV on Co) fit to collinear orders' energies, with a classical Monte Carlo", "program": "The DFT code and UppASD 6.0.2", "known_error": "On oxides and fluorides with a U it was mostly too low, and came within a quarter of the measured ordering temperature for 7 of 9 in our first test but only 1 of 11 in a second, where it gave 0.1 to 2 times the measured one, and it was far too high for a ferromagnetic iodide."}, "notes": ["The couplings are from the energies of collinear orders, with the relaxed crystal held. 14 runs were made, in cells of up to 40 atoms. The k-meshes have 24 to 49 points.", "The Curie–Weiss temperature is much rougher than an ordering temperature, and can have the wrong sign where couplings compete.", "A coupling's neighbours are the number of such pairs that an atom of its first site has, on average.", "With the same couplings, quantum spins S would have mean-field and Curie–Weiss temperatures (S + 1)/S times as large as these classical ones.", "With a U the couplings and magnons may still be too strong. Classical spins order too low, which can hide that in the temperature.", "The values leave out spin–orbit coupling.", "The remaining notes are on the crystal's structure and ground state.", "In our tests on oxides, the gap in r²SCAN with a U missed measured ones by 0.5 eV on average, and was about as often too wide as too narrow.", "r²SCAN+U can choose the wrong magnetic order, or give one to a crystal that really has none."], "caution": "Some of these results are doubtful; see the notes after them.", "structure": {"cell": {"a": 5.403, "c": 14.301}, "sites": [["Co", "3a", 0, 0, 0], ["In", "3a", 0, 0, 0.2167], ["In", "3a", 0, 0, 0.718], ["Sn", "3a", 0, 0, 0.5067], ["O", "9b", 0.012, 0.7123, 0.6056], ["O", "9b", 0.0205, 0.3131, 0.1075]], "relaxed_in": "r²SCAN+U (U = 2.3 eV on Co)", "starting_structure": "a calculated one from the Alexandria database"}, "values": {"neel_temperature_K": null, "mean_field_temperature_K": 2.9, "curie_weiss_temperature_K": -7.5, "model_keeps_the_order": true, "magnon_bandwidth_meV": 0.87, "fastest_magnon_speed_km_per_s": 0.53, "mean_spins_with_what_they_induce_μB": {"Co": 3.0}, "chief_couplings": [{"pair": "Co–Co", "distance_Å": 5.4, "neighbours": 6, "spins": "67% opposed", "J_meV": -0.14}, {"pair": "Co–Co", "distance_Å": 5.7, "neighbours": 6, "spins": "67% opposed", "J_meV": -0.17}, {"pair": "Co–Co", "distance_Å": 7.85, "neighbours": 6, "spins": "parallel", "J_meV": 0.01}, {"pair": "Co–Co", "distance_Å": 9.36, "neighbours": 6, "spins": "67% opposed", "J_meV": -0.02}]}, "ground_state": {"method": "r²SCAN+U", "program": "dft", "energy_above_hull_meV_per_atom": 26, "magnetic_order": "antiferromagnetic"}, "notes_on_the_results": {"notes": ["They are fitted to E = −Σ J e·e over pairs of unit vectors, so a positive J favours parallel spins. There are 4 couplings, out to 9.4 Å, which take in those of longer bonds. The fit misses the energies by 0.01 meV per spin, where those energies span 1.3 meV per spin.", "All of one atom's couplings add up to: Co +0.74 meV. In such a sum each counts as positive where it favours this order. In the model, parallel spins lie 1.3 meV per spin above this order, with the structure held.", "This order isn't quite stable in the model, but cooling it in UppASD finds nothing that is lower by a thousandth of its energy.", "In a classical Monte Carlo (UppASD) it orders at 1.3 K, against 2.9 K in mean field. In one direction the order has next to no stiffness, so the Monte Carlo's figure depends much on the shape of the sample that was simulated, and isn't given as a value.", "The magnons are from linear spin-wave theory without anisotropy. The long waves' speed in the slowest direction couldn't be settled."]}, "run_times": {"this_property": ["r²SCAN+U single point, 12 runs (spin-polarised): from 12 s (20 atoms, 36 k-points) to 44 s (40 atoms, 24 k-points) on 16 vCPUs (AMD EPYC), summing to 5.1 min.", "r²SCAN+U single point, 2 runs (20 atoms, 49 k-points, spin-polarised): 15 to 18 s each on 4 vCPUs (AMD EPYC).", "UppASD, classical Heisenberg Monte Carlo temperature scan with the model's ground state and spin waves (2 spins and 24 couplings per cell, supercells of some thousands of spins): 18 s on 16 vCPUs (Intel Xeon).", "Together these used 89 vCPU-minutes."]}}